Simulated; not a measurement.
{"formula": "UCoAs2", "space_group": "P4/nmm", "property": "surface energy and work function", "of": {"face": "(1 0 1)", "termination": "As, with CoAs at 0.54 Å beneath it as cut"}, "method": {"name": "r²SCAN on a slab", "program": "dft", "known_error": "In our r²SCAN tests on four faces of Fe and Ni, work functions were 0.25 to 1.0 eV too low, and Fe's mean surface energy matched measurement; other magnets' are untested."}, "notes": ["The slab was started in the crystal's magnetic order, and no other was tried at the face.", "Its f electrons can settle in other orbitals than the crystal's, which isn't checked directly. In our tests that moved a metal's surface energy by about 0.1 J/m², and made an oxide's far too high.", "The surface stress is rough: in our test on one face of a metal, it went from 0.8 to 1.9 N/m with the mesh and the thickness.", "The moments are sizes, for each element's outermost atoms, however deep those lie. Each is within a sphere whose radius is about 0.4 of its atom's shortest bond, so a change in that bond at the face changes the value by that alone.", "The slab is bare and stoichiometric. A learned potential (PET-OMat) chose its cut and starting positions, from which r²SCAN relaxed it. A reconstruction may have been missed, and no other thickness was tried.", "The values leave out spin–orbit coupling.", "The remaining notes are on the crystal's structure and ground state.", "A partly filled 5f shell has several states in r²SCAN, and a calculation can end in one that is up to 0.1 eV per atom above the lowest, with another gap and another ranking of the magnetic orders. In our tests, r²SCAN's volumes for metals with moments on uranium ran from 4% too small to 7% too large.", "DFT can miss strong correlation in the 5f bands of uranium, so the real states at the Fermi level may be quite different.", "r²SCAN can give a metal moments that are too large, or that the real one lacks, and can choose the wrong order."], "caution": "The crystal's structure or ground state is in some doubt; see the notes after the results.", "structure": {"origin_choice": 2, "cell": {"a": 4.016, "c": 8.989}, "sites": [["U", "2c", 0.25, 0.25, 0.2484], ["Co", "2a", 0.75, 0.25, 0], ["As", "2b", 0.75, 0.25, 0.5], ["As", "2c", 0.25, 0.25, 0.8518]], "relaxed_in": "r²SCAN", "starting_structure": "a measured one from the Crystallography Open Database", "slab": {"atoms": 24, "thickness_A": 11.0, "surface_cell": {"a": 4.02, "b": 9.85, "gamma": 90.0}}}, "values": {"surface_energy_J_per_m2": 1.22, "work_function_eV": 4.59, "tensile_surface_stress_averaged_over_directions_N_per_m": 1.5, "outer_atoms_move_out_from_slab_middle_A": {"As": -0.01}, "moment_within_spheres_of_topmost_atoms_μB": {"Co": 1.1, "U": 2.22}, "their_moment_within_spheres_in_the_crystal_μB": {"Co": 1.52, "U": 2.0}}, "ground_state": {"method": "r²SCAN", "program": "dft", "energy_above_hull_meV_per_atom": 0, "magnetic_order": "ferrimagnetic", "kind_of_order_is_decided_in_this_method": false}, "notes_on_the_results": {"notes": ["The cut breaks 15.2 U–As (2.98 to 3.02 Å), 5.1 As–As (2.84 Å), 5.1 Co–As (2.41 Å), 5.1 Co–Co (2.84 Å) and 5.1 U–Co (3.00 Å) bonds per nm², for the two new faces together.", "The remaining notes are on the crystal's structure and ground state.", "The ground state's moments on uranium are the spins alone, without the orbital moments that spin–orbit coupling brings. The real moments on uranium, and their order, may be quite different, and in many such metals they vanish.", "The magnetic order is undecided, since the lowest states are too close to rank with confidence."]}, "run_times": {"this_property": ["The learned potential PET-OMat, first guess at the structure, which DFT may not use (8 atoms): 7 s on 4 vCPUs (Intel Xeon).", "The learned potential PET-OMat, screening and relaxations of candidate slabs, 4 runs (at most 96 atoms): from 24 s (1 face) to 3.1 min (12 faces) on 16 vCPUs (AMD EPYC), summing to 5.0 min.", "r²SCAN relaxation in a fixed cell, 3 runs (spin-polarised, cell with vacuum): from 78 s (24 atoms, 45 k-points, 7 steps) to 2.5 min (24 atoms, 36 k-points, 7 steps) on 16 vCPUs, summing to 5.5 min.", "r²SCAN single point, 3 runs (spin-polarised): from 2.5 min (8 atoms, 1,666 k-points) to 6.3 min (24 atoms, 84 k-points, cell with vacuum) on 4 vCPUs (Intel Xeon), summing to 15 min.", "r²SCAN single point, 2 runs (spin-polarised): 65 s (16 atoms, 800 k-points) and 2.4 min (32 atoms, 100 k-points, cell with vacuum) on 16 vCPUs (Intel Xeon).", "r²SCAN single point (24 atoms, 98 k-points, spin-polarised, cell with vacuum): 6 s on one H100 GPU.", "Together these used 4.7 vCPU-hours and 6 s of an H100.", "These runs were for 3 cuts of its faces together."]}}